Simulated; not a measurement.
{"formula": "Sn2TaNbS4", "space_group": "P-6m2", "property": "optical response and colour of a metal", "method": {"name": "r²SCAN", "program": "dft", "known_error": "In our tests on 21 metals, its reflectance near 633 nm missed the measured one by 4 percentage points in the median, but by 19 to 28 in copper, TiN and AuAl₂, and in an earlier test by 38 in VN."}, "notes": ["The spectrum is that of independent particles, without local fields or spin–orbit coupling. The free electrons' damping isn't calculated, but taken as 0.1 eV. The transitions between bands are smeared by 0.1 eV, and their lifetimes, which would smooth peaks and dips, are left out.", "A reflectance is a flat surface's at normal incidence, and the colour is that of its mirror reflection in daylight. They and ε are means over polarisations. The film is free-standing and has that mean ε, and the sunlight is AM1.5G. The sphere is far smaller than the wavelength, and a value for a range is a mean over photon energy. The dip is the lowest clear local minimum from 390 to 750 nm, and its place is only rough.", "The lowest plasmon is taken as the first energy at which ε₁ rises through zero with an ε₂ under 2, or under 5 if that zero is sharp. The strongest peak of energy loss can lie far higher. Over 8 eV ε₁ often grazes zero, so the plasmon can be many eV wide, and another zero could have counted. Its energy hasn't been tested against measurement."], "values": {"unscreened_plasma_energy_of_free_electrons_eV": 4.21, "least_unscreened_plasma_energy_over_polarisations_eV": 1.23, "polarisation_of_plasmon_and_onset": "across c", "lowest_plasmon_eV": 20.29, "interband_onset_eV": null, "reflectance_percent": {"450 nm": 40, "550 nm": 38, "633 nm": 45, "650 nm": 48}, "permittivity_at_633_nm": {"ε1": 0.15, "ε2": 9.9}, "dip_in_reflectance": {"wavelength_nm": 490, "reflectance_percent": 36}, "interband_ε2": {"0.5 eV": 24, "0.75 eV": 8.5, "1 eV": 13, "1.25 eV": 9.2, "1.5 eV": 9.0, "2 eV": 9.4, "3 eV": 10, "5 eV": 12}, "colour_CIELAB": {"L*": 69, "a*": 7, "b*": 0, "C*": 7}, "sunlight_absorbed_by_an_opaque_piece_percent": 49, "daylight_through_a_10_nm_film_percent": 46, "width_of_hyperbolic_range_eV": 0.56, "absorption_of_a_small_sphere_in_water_um2_per_um3": {"400 to 700 nm": 18, "700 to 1350 nm": 6.7}, "mean_interband_ε2_from_800_to_2500_nm": 11}, "structure": {"cell": {"a": 3.337, "c": 17.469}, "sites": [["Sn", "2g", 0, 0, 0.2515], ["Ta", "1c", "1/3", "2/3", 0], ["Nb", "1f", "2/3", "1/3", 0.5], ["S", "2g", 0, 0, 0.0885], ["S", "2g", 0, 0, 0.4111]], "relaxed_in": "r²SCAN", "starting_structure": "a calculated one from the Open Quantum Materials Database"}, "ground_state": {"method": "r²SCAN", "program": "dft", "energy_above_hull_meV_per_atom": 1, "magnetic_order": "none"}, "notes_on_the_results": {"notes": ["The free electrons' plasma energy is 4.21 eV (5.1 across c and 1.2 along c). The plasmon is given for light polarised across c, where the crystal conducts best. That polarisation's ε₁ first rises through zero at 2.32 eV, but with an ε₂ of 9.4 that is too damped to count as a plasmon. The lowest zero that is sharp, or has little loss, is the plasmon at 20.29 eV.", "Up to 8 eV, the mean ε₂ of the transitions between bands has local peaks of 13 at 1.0 eV, 15 at 1.7 eV, 11 at 3.0 eV and 12 at 5.1 eV. For light polarised across c, the ε₂ of the transitions between bands is already over 1 at 0.3 eV, the lowest energy that is looked at, so no onset is given. A clear window, in which it stays under 1 just above the plasmon, is looked for only where the plasmon lies under 5 eV.", "At 633 nm, by axis, ε is −3.4 + 10i across c and 7.2 + 8.8i along c. Depending on the polarisation, it reflects 51% across c and 34% along c, a contrast of 17 points.", "Between 0.5 and 5 eV, a small sphere of it in water absorbs with its most prominent peak at 4.04 eV, where its cross-section for each volume is 43 μm² per μm³ and ε is −0.16 + 5.5i for the polarisation that absorbs most. The sphere's plasmon needs ε₁ near −3.5 and a small ε₂.", "From 0.74 eV to 1.30 eV the crystal is hyperbolic: ε₁ is negative for one polarisation and positive for another, and in both larger in size than ε₂. The loss matters least at 0.90 eV, where ε is −27 + 18i across c and 8.5 + 5.7i along c. Its lower end is set by the positive ε₁, and just beyond it ε is 5.4 + 5.5i along c. Its upper end is set by the negative ε₁, and just beyond it ε is −12 + 12i across c."]}, "run_times": {"this_property": ["r²SCAN single point with independent-particle optics (8 atoms, 507 k-points, 59 empty bands, k·p interpolation between the k-points): 27 min on 4 vCPUs (AMD EPYC)."]}}